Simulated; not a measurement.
{"formula": "Ni2Cu13", "space_group": "P-1", "property": "Bader charges", "method": {"name": "r²SCAN, with Bader's analysis of the density", "program": "our DFT code", "known_error": "In our tests on over 100 crystals, our DFT code's and VASP's mean charges of an element differed by 0.01 e in the median, and by about 0.3 e at most, in perchlorates, where our DFT code's match a calculation with all the electrons."}, "notes": ["A Bader charge is not an oxidation state: in a salt it's usually smaller, and in an alloy it also counts how the atoms share the space.", "Our own script averages the atoms' charges, and gives any maximum of the density on a bond between two like atoms of a non-metal or metalloid to those atoms.", "Electrons between the atoms, as in an electride, count as an atom's unless the density has a maximum there."], "structure": {"cell": {"a": 4.356, "b": 5.624, "c": 7.56, "alpha": 72.65, "beta": 73.14, "gamma": 82.44}, "sites": [["Ni", "2i", 0.1317, 0.803, 0.4672], ["Cu", "1a", 0, 0, 0], ["Cu", "2i", 0.0646, 0.402, 0.7305], ["Cu", "2i", 0.1998, 0.1983, 0.2021], ["Cu", "2i", 0.2663, 0.5997, 0.9333], ["Cu", "2i", 0.3318, 0.001, 0.6649], ["Cu", "2i", 0.4001, 0.4, 0.4015], ["Cu", "2i", 0.4663, 0.8, 0.1354]], "relaxed_in": "r²SCAN", "starting_structure": "a calculated one from the Alexandria database"}, "values": {"mean_charges_e": {"Ni": -0.08, "Cu": 0.01}, "mean_basin_volumes_Å3": {"Ni": 11.4, "Cu": 11.2}}, "ground_state": {"method": "r²SCAN", "program": "our DFT code", "energy_above_hull_meV_per_atom": 12, "magnetic_order": "none"}, "run_times": {"this_property": ["Our DFT code, r²SCAN single point with Bader charges (15 atoms, 576 k-points): 67 s on 16 vCPUs (Intel Xeon)."]}}